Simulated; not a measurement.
{"formula": "Fe5Co", "space_group": "P-3m1", "property": "electric field gradients and quadrupole couplings", "method": {"name": "r²SCAN", "program": "dft", "known_error": "In our tests on 74 crystals, none a known magnet or with a U, 83 quadrupole couplings lay typically 10% from the measured ones, but small ones can be far off, and in four salts with nearly degenerate d orbitals Fe's Mössbauer splittings were mostly 1.6 to 3 times too large."}, "notes": ["The gradients are for atoms at rest. Vzz is the tensor's principal value of largest size. A coupling is the size of eQVzz/h, for the isotope's tabulated quadrupole moment Q (Stone, IAEA, INDC(NDS)-0833, 2021). A site's number counts its element's sites in the structure's order.", "The gradients are those of the magnetic state, whose order, uneven filling of the orbitals or slight distortion can give a site a gradient or an asymmetry that the structure's symmetry forbids. Where it makes a site's atoms differ, the largest is given. An NQR line leaves out the hyperfine field of that order, which would split it.", "The remaining notes are on the crystal's structure and ground state.", "r²SCAN puts the magnetic metals Cr, Fe and Co too low in energy beside many of their compounds, so one that has been made can seem unstable, most of all where that element is among its competing phases.", "r²SCAN can give a metal moments that are too large, or that the real one lacks, and can choose the wrong order."], "caution": "Some of these results are doubtful; see the notes after them.", "structure": {"cell": {"a": 4.032, "c": 4.921}, "sites": [["Fe", "1a", 0, 0, 0], ["Fe", "2d", "1/3", "2/3", 0.1607], ["Fe", "2d", "1/3", "2/3", 0.6619], ["Co", "1b", 0, 0, 0.5]], "relaxed_in": "r²SCAN", "starting_structure": "a calculated one from the Alexandria database"}, "values": {"sites": {"Fe1": {"Vzz_1e21_V_per_m2": 1.86, "asymmetry": 0.0}, "Fe2": {"Vzz_1e21_V_per_m2": -0.29, "asymmetry": 0.0}, "Fe3": {"Vzz_1e21_V_per_m2": -0.98, "asymmetry": 0.0}, "Co": {"Vzz_1e21_V_per_m2": 0.05, "asymmetry": 0.0, "Vzz_axis": "along c (towards a neighbouring Fe)", "isotope": "59Co", "quadrupole_coupling_size_MHz": 0.493, "highest_NQR_line_MHz": 0.106}}}, "ground_state": {"method": "r²SCAN", "program": "dft", "energy_above_hull_meV_per_atom": 12, "magnetic_order": "ferromagnetic"}, "notes_on_the_results": {"notes": ["At Co, a coarser mesh of k-points changes the gradient by 16%.", "By Löwdin's projections, Co's d orbitals hold 7.77 electrons, and dxy + dx²−y² − (dxz + dyz)/2 − dz² is −0.01, with z along the axis of Vzz. These counts move charge from anions to cations, so they compare only between sites with like neighbours, and to about 0.03 electron. A positive imbalance makes Vzz more positive, but uneven p orbitals, which aren't counted, often outweigh it.", "At Fe1, Fe2 and Fe3, a coarser mesh of k-points may change the gradient by up to a quarter, or by 0.04 × 10²¹ V/m² where it is small.", "The remaining notes are on the crystal's structure and ground state.", "Another structure of this formula, one from Alexandria in space group Cmmm, lies 7 meV per atom below the crystal."]}, "run_times": {"this_property": ["r²SCAN single point with electric field gradients, 2 runs (6 atoms, spin-polarised): 33 s (3,159 k-points) and 61 s (6,174 k-points) on 16 vCPUs (AMD EPYC).", "r²SCAN single point (6 atoms, 1,152 k-points, spin-polarised): 58 s on 4 vCPUs (AMD EPYC).", "Together these used 29 vCPU-minutes."]}}